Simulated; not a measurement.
{"formula": "EuAu2Al2", "space_group": "P4/nmm", "property": "Mössbauer parameters", "of": {"nucleus": "151Eu"}, "method": {"name": "r²SCAN", "program": "dft", "known_error": "In our tests its isomer shifts missed 26 measured ones by 1.3 mm/s on average, of a range of 14."}, "notes": ["The parameters are for atoms at rest. Velocities are for the γ ray of 21.54 keV. The coupling is eQVzz, for the ground level's tabulated quadrupole moment Q of +903 mb (Stone, IAEA, INDC(NDS)-0833, 2021).", "The isomer shift is against EuF₃, from the density at the nucleus by a straight line that is fitted to the measured shifts of 26 sites. It spreads the shifts of Eu(II) about half as widely again as they are measured. For Eu(III) it has held only in oxides and a fluoride. Beside Cl and Br, r²SCAN left that ion partly divalent, and its shift 4 mm/s too low. We haven't compared this nucleus's calculated couplings with measured ones.", "Spin–orbit coupling is left out, which can move the gradients at and beside Eu and Au. In our tests it moved some heavy elements' by next to nothing, and Bi's in Bi₂Se₃ by over half.", "The gradients are those of the magnetic state, whose order, uneven filling of the orbitals or slight distortion can give a site a gradient or an asymmetry that the structure's symmetry forbids.", "In a metal, Eu that is really trivalent or of intermediate valence can come out too nearly divalent, with a shift that is several mm/s too low.", "The remaining notes are on the crystal's structure and ground state.", "r²SCAN puts Eu's filled 4f levels too high, which narrows the gap of a compound of divalent Eu or closes it, and its volume can be 5% too small.", "r²SCAN can choose the wrong magnetic order in a metal."], "caution": "The crystal's structure or ground state is in some doubt; see the notes after the results.", "values": {"sites": {"Eu": {"isomer_shift_mm_per_s": -9.0, "quadrupole_coupling_mm_per_s": 7.02, "Vzz_1e21_V_per_m2": 5.58, "asymmetry": 0.01, "Vzz_axis": "along c"}}}, "structure": {"origin_choice": 2, "cell": {"a": 4.432, "c": 10.466}, "sites": [["Eu", "2c", 0.25, 0.25, 0.2488], ["Au", "2a", 0.75, 0.25, 0], ["Au", "2c", 0.25, 0.25, 0.6304], ["Al", "2b", 0.75, 0.25, 0.5], ["Al", "2c", 0.25, 0.25, 0.8721]], "relaxed_in": "r²SCAN", "starting_structure": "a calculated one from the Materials Project"}, "ground_state": {"method": "r²SCAN", "program": "dft", "energy_above_hull_meV_per_atom": 0, "magnetic_order": "antiferromagnetic"}, "notes_on_the_results": {"notes": ["No hyperfine field is given, since in our tests at Eu and Gd its contact part was 3 to 8 times the whole measured field.", "The remaining notes are on the crystal's structure and ground state.", "Spin–orbit coupling takes the ground state's density of states at the Fermi level from 0.64 to 0.86 per eV per atom. So large a change may come from a sharp peak, and is then unreliable."]}, "run_times": {"this_property": ["r²SCAN single point with electric field gradients, 2 runs (20 atoms, spin-polarised): 49 s (216 k-points) and 60 s (486 k-points) on 16 vCPUs (AMD EPYC)."]}}